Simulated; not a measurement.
{"material": "amorphous Al₀.₉Er₀.₁O₁.₅ on InAlAs₂", "family": "amorphous insulators on silicon, germanium and other cubic channels", "design": {"channel": "InAlAs2", "host": "Al", "guest": "Er", "share": 0.1, "nitrogen": 0}, "what": "one periodic stack of amorphous Al₀.₉Er₀.₁O₁.₅ and InAlAs₂(001), with two interfaces", "formula": "Al83Er7In24As40O111", "method": "A stack is periodic, with two abrupt interfaces on InAlAs₂(001), and has no native oxide, interlayer, hydrogen or fixed charge. Both of the channel's faces end in Al and In. The insulator has just enough extra anions to take the electrons of the faces' cut bonds. The channel is an unstrained, ordered cell of eight atoms, and not a random alloy. The insulator was melted and quenched between the faces by the learned potential PET-MAD, with every mass set to 25 u, under restraints that keep the channel whole, its back bonds free of anions, the anions apart and the film unpolarised. Then r²SCAN relaxed it for up to about eight steps at one k-point, with the channel's inner planes held, and lined up the two sides by the potentials at their atoms. The insulator's edges are medians over 6 cells of the glass alone, which PET-MAD quenched and r²SCAN relaxed. They are from PBE0 with 1/ε∞ of exact exchange, in one snapshot of PET-MAD's zero-point and 300 K vibrations. The channel's edges are HSE06's at r²SCAN's lattice, with the valence edge raised as spin–orbit coupling raises r²SCAN's. The code is our DFT code, but for the channel's lattice and spin–orbit shift and the glass's ε∞, which are VASP's.", "check_against_measurements": {"summary": "This method failed its check, against internal photoemission from one group on 12 channels and photoemission from seven groups on silicon. Between channels, a change in the insulator's conduction edge over the channel's valence edge was 0.68 eV off (root mean square), where 0.5 was allowed and predicting no change gives 0.70. A change of insulator was 0.69 eV off for electrons, against 0.64, and 0.87 for holes, against 0.92. Without silica, both were about twice as far off as predicting no change. Against internal photoemission, the conduction edges of insulators other than silica lay 0.5 eV too low on silicon, on average, and 0.5 eV too high on germanium. Barriers for holes were 0.7 eV too high on average, and Al₂O₃'s and HfO₂'s on silicon 0.9 to 2.3 eV too high. Nine of the alloy channels weren't compared, SiGe among them. The channel's gap, which the barrier for electrons subtracts, is unchecked, as are the density, the permittivity and the bonds.", "properties": {}}, "known_limit": "Where our DFT code holds a lanthanide's 4f shell in the core, it uses pslibrary's PAW files with an added f projector. That projector was set by agreement with VASP, so a repeat in VASP isn't wholly independent.", "caveats": ["The potential feels no long-range field, and it sets where the ions near the interface end up, and so the interface's dipole. Melting eight pairs again in r²SCAN moved their mean barriers by up to 0.7 eV, and the standard errors leave that out.", "A stack has a gap if r²SCAN gives it over 0.3 eV at its one k-point. The others are averaged in, and the mean is unsound if they are the majority.", "The learned potential treated Er as Y. DFT has Er with its 4f shell in the core, so the edges leave out any 4f levels.", "By our own rule, a cell is partly crystallised if its cations' strongest Bragg peak is over half a perfect crystal's. Glassy ones have 0.15 to 0.4 of it, and some lie between.", "The hybrid's gaps of these glasses can miss those of real films by about 2 eV either way. Silica's is 9.9 eV against a measured 8.9 (Afanas'ev and Stesmans, 2000)."], "against_photoemission": "This very pair wasn't compared. In the check's Al₂O₃ on InAlAs₂, the insulator's conduction edge over the channel's valence edge is 0.50 eV below one group's measured value, and the barrier for holes is 1.56 eV above what follows from that group's gap of the insulator. This design may miss by another amount.", "this_stack": {"electron_barrier_ev": 1.898, "hole_barrier_ev": 3.891, "r2scan_gap_at_one_k_point_ev": 1.549}, "mean_of_all_stacks": {"electron_barrier_ev": 2.057, "hole_barrier_ev": 3.732, "percent_with_a_gap": 100.0}, "partly_crystallised": false, "strongest_bragg_peak_of_the_cations": 0.161, "mean_atom_of_the_channel_faces": {"bonds_to_insulator_anions": 2.188, "bonds_to_insulator_cations": 0.438, "bonds_along_the_face": 0.0, "share_with_under_four_bonds": 0.125}, "largest_force_left_ev_angstrom": 0.087, "quench_ps": 13.8, "structure_from_learned_potential": {"lattice_angstrom": [[11.771, 0.0, 0.0], [0.0, 11.771, 0.0], [0.0, 0.0, 33.032]], "sites_fractional": [["Al", 0.043, 0.9766, 0.4596], ["In", 0.2282, 0.2221, 0.4353], ["Al", 0.0388, 0.53, 0.4693], ["In", 0.2386, 0.7385, 0.43], ["Al", 0.503, 0.0158, 0.4675], ["In", 0.703, 0.2178, 0.4384], ["Al", 0.5056, 0.5331, 0.438], ["In", 0.7181, 0.7387, 0.4411], ["As", 0.0983, 0.3848, 0.4078], ["As", 0.3947, 0.1208, 0.4001], ["As", 0.1022, 0.88, 0.3948], ["As", 0.3853, 0.6268, 0.3893], ["As", 0.6079, 0.3849, 0.4003], ["As", 0.8855, 0.123, 0.4066], ["As", 0.5962, 0.8916, 0.4064], ["As", 0.8875, 0.6246, 0.4069], ["Al", 0.99, 0.2537, 0.3596], ["In", 0.2539, 0.0041, 0.3556], ["Al", 0.9886, 0.7445, 0.3563], ["In", 0.2373, 0.4867, 0.3558], ["Al", 0.494, 0.2498, 0.3555], ["In", 0.7497, 0.0012, 0.359], ["Al", 0.5056, 0.7624, 0.3549], ["In", 0.7585, 0.5061, 0.3576], ["As", 0.1142, 0.125, 0.3118], ["As", 0.3858, 0.375, 0.3118], ["As", 0.1142, 0.625, 0.3118], ["As", 0.3858, 0.875, 0.3118], ["As", 0.6142, 0.125, 0.3118], ["As", 0.8858, 0.375, 0.3118], ["As", 0.6142, 0.625, 0.3118], ["As", 0.8858, 0.875, 0.3118], ["Al", 0.0, 0.0, 0.2673], ["In", 0.25, 0.25, 0.2673], ["Al", 0.0, 0.5, 0.2673], ["In", 0.25, 0.75, 0.2673], ["Al", 0.5, 0.0, 0.2673], ["In", 0.75, 0.25, 0.2673], ["Al", 0.5, 0.5, 0.2673], ["In", 0.75, 0.75, 0.2673], ["As", 0.1142, 0.375, 0.2227], ["As", 0.3858, 0.125, 0.2227], ["As", 0.1142, 0.875, 0.2227], ["As", 0.3858, 0.625, 0.2227], ["As", 0.6142, 0.375, 0.2227], ["As", 0.8858, 0.125, 0.2227], ["As", 0.6142, 0.875, 0.2227], ["As", 0.8858, 0.625, 0.2227], ["Al", 0.0, 0.25, 0.1782], ["In", 0.25, 0.0, 0.1782], ["Al", 0.0, 0.75, 0.1782], ["In", 0.25, 0.5, 0.1782], ["Al", 0.5, 0.25, 0.1782], ["In", 0.75, 0.0, 0.1782], ["Al", 0.5, 0.75, 0.1782], ["In", 0.75, 0.5, 0.1782], ["As", 0.1142, 0.125, 0.1336], ["As", 0.3858, 0.375, 0.1336], ["As", 0.1142, 0.625, 0.1336], ["As", 0.3858, 0.875, 0.1336], ["As", 0.6142, 0.125, 0.1336], ["As", 0.8858, 0.375, 0.1336], ["As", 0.6142, 0.625, 0.1336], ["As", 0.8858, 0.875, 0.1336], ["Al", 0.0097, 0.9931, 0.0913], ["In", 0.2574, 0.2441, 0.0889], ["Al", 0.0023, 0.499, 0.0914], ["In", 0.257, 0.746, 0.0859], ["Al", 0.5014, 0.9974, 0.0886], ["In", 0.752, 0.2465, 0.0903], ["Al", 0.5029, 0.5014, 0.0869], ["In", 0.7548, 0.7393, 0.088], ["As", 0.1143, 0.3763, 0.0478], ["As", 0.3954, 0.1247, 0.0426], ["As", 0.1205, 0.8784, 0.0431], ["As", 0.3978, 0.6285, 0.0366], ["As", 0.6207, 0.3694, 0.0445], ["As", 0.8963, 0.1186, 0.0502], ["As", 0.6138, 0.8644, 0.047], ["As", 0.8893, 0.6044, 0.0431], ["Al", 0.0139, 0.2348, 0.0063], ["In", 0.2399, 0.0251, 0.9981], ["Al", 0.9876, 0.7528, 0.0044], ["In", 0.2617, 0.4812, 0.0036], ["Al", 0.5371, 0.2272, 0.9978], ["In", 0.7648, 0.9836, 0.0111], ["Al", 0.5224, 0.7684, 0.9876], ["In", 0.7919, 0.4385, 0.9992], ["O", 0.3699, 0.9996, 0.4862], ["O", 0.8431, 0.1181, 0.778], ["O", 0.2944, 0.2815, 0.491], ["O", 0.813, 0.5933, 0.6564], ["Al", 0.9043, 0.2376, 0.9206], ["O", 0.5696, 0.6283, 0.7232], ["O", 0.9209, 0.2956, 0.9706], ["O", 0.6997, 0.9478, 0.7185], ["Al", 0.6868, 0.26, 0.7098], ["Al", 0.4368, 0.6376, 0.5023], ["Al", 0.8588, 0.0465, 0.5279], ["O", 0.3092, 0.073, 0.9401], ["Al", 0.812, 0.867, 0.8448], ["O", 0.558, 0.0485, 0.9164], ["Al", 0.6201, 0.5694, 0.9279], ["O", 0.3401, 0.4457, 0.6679], ["O", 0.8582, 0.4096, 0.8084], ["Al", 0.0933, 0.1159, 0.5713], ["O", 0.7579, 0.7856, 0.4996], ["Al", 0.3665, 0.5074, 0.5833], ["Al", 0.5791, 0.6496, 0.5865], ["O", 0.1089, 0.6842, 0.7922], ["Al", 0.1862, 0.9037, 0.5948], ["Al", 0.2312, 0.0261, 0.8071], ["O", 0.434, 0.4585, 0.7457], ["Al", 0.5374, 0.2754, 0.6073], ["Al", 0.2453, 0.3875, 0.8496], ["O", 0.0069, 0.9189, 0.7559], ["O", 0.8551, 0.7243, 0.8266], ["Er", 0.4215, 0.0545, 0.6322], ["O", 0.0181, 0.1744, 0.6761], ["Al", 0.5612, 0.0367, 0.7148], ["Al", 0.4971, 0.2784, 0.8494], ["O", 0.0659, 0.7015, 0.9648], ["Er", 0.934, 0.7424, 0.7675], ["Al", 0.1235, 0.6335, 0.8431], ["Al", 0.8846, 0.1476, 0.6554], ["Al", 0.2322, 0.0043, 0.4999], ["O", 0.7811, 0.9521, 0.5598], ["Al", 0.0457, 0.7131, 0.5925], ["O", 0.6992, 0.5684, 0.8805], ["O", 0.0217, 0.9179, 0.9237], ["Al", 0.6802, 0.1029, 0.9387], ["O", 0.9926, 0.2644, 0.8209], ["Al", 0.9688, 0.395, 0.8492], ["Al", 0.1819, 0.7522, 0.5097], ["O", 0.5914, 0.0412, 0.6604], ["O", 0.2452, 0.5366, 0.844], ["Al", 0.6188, 0.512, 0.8415], ["O", 0.9453, 0.9724, 0.8452], ["O", 0.9961, 0.5462, 0.8537], ["O", 0.1913, 0.9914, 0.8585], ["O", 0.1591, 0.3533, 0.6684], ["O", 0.9209, 0.9839, 0.4876], ["O", 0.5283, 0.133, 0.8407], ["O", 0.8793, 0.3617, 0.8903], ["O", 0.8747, 0.3825, 0.5594], ["Al", 0.0445, 0.0124, 0.8825], ["O", 0.3605, 0.6641, 0.776], ["Al", 0.3113, 0.2937, 0.6692], ["Al", 0.1075, 0.7884, 0.9258], ["Al", 0.3143, 0.1013, 0.725], ["O", 0.6848, 0.5463, 0.5686], ["Al", 0.4191, 0.3891, 0.9279], ["Al", 0.6015, 0.1291, 0.5294], ["O", 0.0981, 0.0258, 0.6168], ["O", 0.7076, 0.4487, 0.9445], ["O", 0.126, 0.3477, 0.8758], ["Al", 0.0327, 0.3187, 0.6934], ["O", 0.4496, 0.2521, 0.648], ["O", 0.1496, 0.2489, 0.5663], ["Al", 0.3613, 0.3416, 0.764], ["O", 0.1094, 0.7909, 0.6332], ["O", 0.3249, 0.7312, 0.4945], ["Al", 0.9274, 0.5698, 0.6915], ["Al", 0.6774, 0.8716, 0.5324], ["O", 0.1421, 0.0908, 0.4683], ["O", 0.7725, 0.1481, 0.6899], ["O", 0.18, 0.7819, 0.7202], ["O", 0.417, 0.0168, 0.7042], ["Al", 0.4066, 0.3747, 0.5042], ["O", 0.7886, 0.0022, 0.9449], ["O", 0.8772, 0.8395, 0.9874], ["O", 0.8623, 0.2488, 0.6202], ["O", 0.8601, 0.0099, 0.6385], ["O", 0.6565, 0.3692, 0.6741], ["O", 0.5715, 0.1526, 0.4756], ["O", 0.0953, 0.5794, 0.6766], ["O", 0.2763, 0.7497, 0.8436], ["Al", 0.5585, 0.0007, 0.865], ["Al", 0.0937, 0.7288, 0.6806], ["O", 0.6767, 0.3146, 0.5875], ["Al", 0.2, 0.3361, 0.5297], ["Al", 0.8292, 0.8919, 0.6063], ["Er", 0.7966, 0.4232, 0.63], ["O", 0.3711, 0.328, 0.8762], ["Al", 0.7802, 0.4716, 0.7689], ["O", 0.5802, 0.0147, 0.7744], ["Al", 0.9499, 0.0134, 0.7926], ["Er", 0.1965, 0.2266, 0.9257], ["O", 0.9543, 0.7256, 0.7], ["O", 0.5883, 0.977, 0.514], ["O", 0.1475, 0.7773, 0.56], ["Al", 0.9155, 0.6745, 0.8711], ["Er", 0.6923, 0.7095, 0.6806], ["O", 0.4857, 0.5143, 0.9175], ["Al", 0.2017, 0.494, 0.6536], ["O", 0.9188, 0.5534, 0.5015], ["O", 0.3213, 0.9196, 0.6128], ["Al", 0.7287, 0.3661, 0.9001], ["O", 0.1816, 0.0353, 0.71], ["O", 0.6464, 0.7664, 0.567], ["O", 0.5715, 0.1846, 0.7336], ["O", 0.1291, 0.1692, 0.9834], ["O", 0.6156, 0.3652, 0.8622], ["Al", 0.8336, 0.2426, 0.5682], ["O", 0.15, 0.8811, 0.4847], ["O", 0.5639, 0.6411, 0.4702], ["O", 0.7709, 0.3301, 0.7469], ["O", 0.8434, 0.7928, 0.8964], ["O", 0.8556, 0.5741, 0.7412], ["Al", 0.1368, 0.0918, 0.662], ["O", 0.8206, 0.9035, 0.7896], ["O", 0.4549, 0.6138, 0.5561], ["O", 0.611, 0.6811, 0.9613], ["O", 0.2823, 0.3865, 0.9512], ["O", 0.2438, 0.8365, 0.9221], ["O", 0.0927, 0.4286, 0.5103], ["O", 0.651, 0.519, 0.789], ["Al", 0.5072, 0.574, 0.7682], ["Al", 0.4257, 0.9799, 0.9309], ["Al", 0.7294, 0.9921, 0.668], ["O", 0.6837, 0.9362, 0.8536], ["O", 0.9479, 0.1323, 0.5574], ["O", 0.4946, 0.4252, 0.5967], ["O", 0.3461, 0.0954, 0.7804], ["Al", 0.1064, 0.2491, 0.7877], ["O", 0.9306, 0.4181, 0.6796], ["Al", 0.8839, 0.2737, 0.7793], ["Er", 0.5114, 0.4888, 0.6804], ["Al", 0.7299, 0.0025, 0.7683], ["O", 0.7271, 0.8538, 0.6429], ["O", 0.521, 0.1546, 0.5744], ["Al", 0.9792, 0.4705, 0.5423], ["O", 0.0616, 0.7258, 0.8795], ["O", 0.0202, 0.2943, 0.7466], ["O", 0.108, 0.0979, 0.7905], ["O", 0.4855, 0.5684, 0.827], ["O", 0.2669, 0.1543, 0.6545], ["O", 0.2343, 0.3321, 0.7978], ["O", 0.9921, 0.5804, 0.5778], ["Al", 0.5017, 0.1403, 0.7854], ["O", 0.751, 0.217, 0.9152], ["O", 0.3189, 0.4177, 0.5456], ["Er", 0.8201, 0.6635, 0.5441], ["O", 0.2455, 0.5524, 0.6079], ["O", 0.0186, 0.148, 0.9052], ["O", 0.4637, 0.2877, 0.7977], ["Al", 0.2849, 0.8711, 0.8743], ["O", 0.5489, 0.3597, 0.5166], ["O", 0.2344, 0.8971, 0.7803], ["O", 0.7515, 0.1609, 0.5305], ["O", 0.3167, 0.2536, 0.7235], ["Al", 0.1428, 0.9193, 0.7381], ["Al", 0.6094, 0.422, 0.5582], ["Al", 0.8761, 0.8842, 0.9368], ["O", 0.4957, 0.2836, 0.952], ["O", 0.6463, 0.13, 0.9893], ["Al", 0.355, 0.632, 0.8289], ["O", 0.9117, 0.7825, 0.5867], ["O", 0.1823, 0.0098, 0.5499], ["O", 0.422, 0.933, 0.8766], ["O", 0.1255, 0.6508, 0.4745], ["Al", 0.2357, 0.7455, 0.7714], ["O", 0.4045, 0.5025, 0.4766], ["O", 0.4486, 0.8801, 0.9677], ["O", 0.5671, 0.632, 0.6385]]}, "structure_after_r2scan": {"lattice_angstrom": [[11.771, 0.0, 0.0], [0.0, 11.771, 0.0], [0.0, 0.0, 33.032]], "sites_fractional": [["Al", 0.0528, 0.966, 0.4606], ["In", 0.2326, 0.2151, 0.4357], ["Al", 0.0459, 0.5197, 0.4699], ["In", 0.242, 0.7359, 0.4308], ["Al", 0.5144, 0.0026, 0.4676], ["In", 0.7065, 0.2154, 0.4395], ["Al", 0.5091, 0.5282, 0.4374], ["In", 0.7241, 0.7299, 0.4419], ["As", 0.1016, 0.378, 0.4086], ["As", 0.3985, 0.1164, 0.4003], ["As", 0.1048, 0.8748, 0.3951], ["As", 0.3874, 0.6247, 0.3899], ["As", 0.6093, 0.379, 0.4003], ["As", 0.8881, 0.1224, 0.4076], ["As", 0.6032, 0.8848, 0.4072], ["As", 0.8913, 0.6196, 0.4069], ["Al", 0.9897, 0.2519, 0.3595], ["In", 0.2541, 0.0028, 0.3559], ["Al", 0.9881, 0.7427, 0.3562], ["In", 0.2374, 0.4859, 0.3564], ["Al", 0.4927, 0.2477, 0.3553], ["In", 0.7515, 0.0018, 0.3597], ["Al", 0.5057, 0.7616, 0.3552], ["In", 0.7581, 0.5045, 0.3577], ["As", 0.1142, 0.125, 0.3118], ["As", 0.3858, 0.375, 0.3118], ["As", 0.1142, 0.625, 0.3118], ["As", 0.3858, 0.875, 0.3118], ["As", 0.6142, 0.125, 0.3118], ["As", 0.8858, 0.375, 0.3118], ["As", 0.6142, 0.625, 0.3118], ["As", 0.8858, 0.875, 0.3118], ["Al", 0.0, 0.0, 0.2673], ["In", 0.25, 0.25, 0.2673], ["Al", 0.0, 0.5, 0.2673], ["In", 0.25, 0.75, 0.2673], ["Al", 0.5, 0.0, 0.2673], ["In", 0.75, 0.25, 0.2673], ["Al", 0.5, 0.5, 0.2673], ["In", 0.75, 0.75, 0.2673], ["As", 0.1142, 0.375, 0.2227], ["As", 0.3858, 0.125, 0.2227], ["As", 0.1142, 0.875, 0.2227], ["As", 0.3858, 0.625, 0.2227], ["As", 0.6142, 0.375, 0.2227], ["As", 0.8858, 0.125, 0.2227], ["As", 0.6142, 0.875, 0.2227], ["As", 0.8858, 0.625, 0.2227], ["Al", 0.0, 0.25, 0.1782], ["In", 0.25, 0.0, 0.1782], ["Al", 0.0, 0.75, 0.1782], ["In", 0.25, 0.5, 0.1782], ["Al", 0.5, 0.25, 0.1782], ["In", 0.75, 0.0, 0.1782], ["Al", 0.5, 0.75, 0.1782], ["In", 0.75, 0.5, 0.1782], ["As", 0.1142, 0.125, 0.1336], ["As", 0.3858, 0.375, 0.1336], ["As", 0.1142, 0.625, 0.1336], ["As", 0.3858, 0.875, 0.1336], ["As", 0.6142, 0.125, 0.1336], ["As", 0.8858, 0.375, 0.1336], ["As", 0.6142, 0.625, 0.1336], ["As", 0.8858, 0.875, 0.1336], ["Al", 0.0112, 0.9915, 0.0908], ["In", 0.2595, 0.2424, 0.0888], ["Al", 0.0038, 0.4977, 0.0911], ["In", 0.2589, 0.7436, 0.0858], ["Al", 0.5036, 0.995, 0.0882], ["In", 0.7535, 0.2445, 0.0906], ["Al", 0.504, 0.5, 0.0866], ["In", 0.756, 0.738, 0.0881], ["As", 0.1161, 0.3736, 0.0473], ["As", 0.3973, 0.1223, 0.0421], ["As", 0.1225, 0.8756, 0.0424], ["As", 0.3998, 0.6269, 0.0355], ["As", 0.622, 0.3669, 0.0444], ["As", 0.8971, 0.1167, 0.0497], ["As", 0.6159, 0.8613, 0.0458], ["As", 0.8891, 0.6023, 0.0429], ["Al", 0.0172, 0.231, 0.006], ["In", 0.2437, 0.0211, 0.9972], ["Al", 0.9884, 0.7495, 0.0042], ["In", 0.2601, 0.4803, 0.002], ["Al", 0.541, 0.2235, 0.9977], ["In", 0.7672, 0.9817, 0.0099], ["Al", 0.5246, 0.7651, 0.9865], ["In", 0.7976, 0.4304, 0.0], ["O", 0.3808, 0.9849, 0.4857], ["O", 0.8516, 0.1063, 0.7786], ["O", 0.3028, 0.2726, 0.4907], ["O", 0.8222, 0.5784, 0.6567], ["Al", 0.9082, 0.2348, 0.9201], ["O", 0.5798, 0.6126, 0.722], ["O", 0.9244, 0.2921, 0.9703], ["O", 0.7076, 0.9385, 0.7191], ["Al", 0.6986, 0.2475, 0.7102], ["Al", 0.4452, 0.6271, 0.5031], ["Al", 0.868, 0.0341, 0.5288], ["O", 0.3126, 0.0717, 0.9386], ["Al", 0.8201, 0.8552, 0.8445], ["O", 0.5647, 0.0434, 0.9161], ["Al", 0.6213, 0.5584, 0.9287], ["O", 0.3522, 0.4328, 0.6683], ["O", 0.8719, 0.4002, 0.8083], ["Al", 0.1035, 0.1043, 0.571], ["O", 0.7679, 0.7695, 0.5008], ["Al", 0.3777, 0.4942, 0.5839], ["Al", 0.5904, 0.6353, 0.5868], ["O", 0.1183, 0.6762, 0.7917], ["Al", 0.1968, 0.8929, 0.5949], ["Al", 0.2388, 0.0125, 0.807], ["O", 0.4434, 0.4456, 0.7456], ["Al", 0.5483, 0.2619, 0.6078], ["Al", 0.2532, 0.3778, 0.8489], ["O", 0.0151, 0.9048, 0.7557], ["O", 0.8672, 0.7136, 0.8265], ["Er", 0.4319, 0.0434, 0.6331], ["O", 0.029, 0.1619, 0.6755], ["Al", 0.5711, 0.0259, 0.7146], ["Al", 0.5031, 0.2641, 0.8498], ["O", 0.0659, 0.6972, 0.9645], ["Er", 0.944, 0.7302, 0.7675], ["Al", 0.1386, 0.6284, 0.8431], ["Al", 0.8948, 0.1325, 0.6557], ["Al", 0.2437, 0.9931, 0.4998], ["O", 0.7903, 0.9392, 0.5606], ["Al", 0.0534, 0.7029, 0.5925], ["O", 0.7056, 0.5392, 0.8811], ["O", 0.0265, 0.9134, 0.9236], ["Al", 0.6862, 0.1035, 0.9377], ["O", 0.003, 0.2534, 0.8211], ["Al", 0.9828, 0.3872, 0.8496], ["Al", 0.1901, 0.7409, 0.5103], ["O", 0.6012, 0.0284, 0.6599], ["O", 0.2567, 0.5261, 0.8421], ["Al", 0.6247, 0.4949, 0.84], ["O", 0.9527, 0.9626, 0.845], ["O", 0.0111, 0.5399, 0.8537], ["O", 0.1975, 0.9803, 0.8582], ["O", 0.1702, 0.3409, 0.6689], ["O", 0.9306, 0.9713, 0.4885], ["O", 0.5343, 0.1193, 0.8407], ["O", 0.8892, 0.3602, 0.8903], ["O", 0.8855, 0.37, 0.5611], ["Al", 0.0501, 0.0073, 0.8823], ["O", 0.37, 0.6555, 0.7754], ["Al", 0.3228, 0.2809, 0.6694], ["Al", 0.1125, 0.7847, 0.9265], ["Al", 0.3232, 0.0882, 0.7255], ["O", 0.6959, 0.5333, 0.5686], ["Al", 0.4201, 0.3804, 0.9274], ["Al", 0.6106, 0.114, 0.5301], ["O", 0.1072, 0.0135, 0.6165], ["O", 0.71, 0.4415, 0.9464], ["O", 0.133, 0.3412, 0.8752], ["Al", 0.0428, 0.3058, 0.6933], ["O", 0.4623, 0.24, 0.6491], ["O", 0.1588, 0.2378, 0.5662], ["Al", 0.3697, 0.3291, 0.764], ["O", 0.1173, 0.7788, 0.6333], ["O", 0.3327, 0.7194, 0.4964], ["Al", 0.9369, 0.5571, 0.692], ["Al", 0.6879, 0.8571, 0.5332], ["O", 0.152, 0.0802, 0.469], ["O", 0.783, 0.1352, 0.6902], ["O", 0.1909, 0.7712, 0.719], ["O", 0.4268, 0.0075, 0.7037], ["Al", 0.4163, 0.3645, 0.5039], ["O", 0.7936, 1.0, 0.943], ["O", 0.8788, 0.8368, 0.9868], ["O", 0.8695, 0.2347, 0.6211], ["O", 0.8689, 0.9946, 0.6391], ["O", 0.6692, 0.3575, 0.6745], ["O", 0.5801, 0.1396, 0.4765], ["O", 0.1066, 0.566, 0.677], ["O", 0.2857, 0.7377, 0.8454], ["Al", 0.5661, 0.9883, 0.8656], ["Al", 0.1035, 0.7153, 0.6804], ["O", 0.687, 0.3023, 0.588], ["Al", 0.2098, 0.326, 0.5299], ["Al", 0.8357, 0.8765, 0.607], ["Er", 0.807, 0.4086, 0.6307], ["O", 0.3768, 0.3173, 0.8757], ["Al", 0.7919, 0.4594, 0.7691], ["O", 0.5878, 0.0027, 0.7747], ["Al", 0.9576, 0.0001, 0.7923], ["Er", 0.1994, 0.2214, 0.9263], ["O", 0.9657, 0.7121, 0.7006], ["O", 0.5991, 0.9624, 0.5142], ["O", 0.1543, 0.7691, 0.5603], ["Al", 0.9323, 0.6683, 0.8707], ["Er", 0.6995, 0.6914, 0.6796], ["O", 0.4878, 0.5048, 0.9167], ["Al", 0.2135, 0.481, 0.6541], ["O", 0.9252, 0.5392, 0.5022], ["O", 0.3306, 0.9106, 0.614], ["Al", 0.7372, 0.3729, 0.8987], ["O", 0.1918, 0.0228, 0.7093], ["O", 0.6579, 0.7534, 0.5686], ["O", 0.5822, 0.1734, 0.7338], ["O", 0.1322, 0.1655, 0.9828], ["O", 0.6213, 0.3507, 0.8605], ["Al", 0.8423, 0.2301, 0.569], ["O", 0.1609, 0.8699, 0.4846], ["O", 0.5694, 0.6346, 0.4698], ["O", 0.7824, 0.318, 0.7473], ["O", 0.8539, 0.7832, 0.8962], ["O", 0.8665, 0.5633, 0.7418], ["Al", 0.1482, 0.0803, 0.6612], ["O", 0.8288, 0.8912, 0.7894], ["O", 0.4664, 0.6001, 0.5566], ["O", 0.6101, 0.6775, 0.9587], ["O", 0.2824, 0.3802, 0.9501], ["O", 0.2492, 0.8319, 0.9237], ["O", 0.1019, 0.418, 0.5106], ["O", 0.6603, 0.504, 0.7881], ["Al", 0.5168, 0.5623, 0.7674], ["Al", 0.4308, 0.9793, 0.9308], ["Al", 0.7384, 0.978, 0.6686], ["O", 0.6893, 0.9204, 0.8534], ["O", 0.9575, 0.1203, 0.5579], ["O", 0.5052, 0.411, 0.5969], ["O", 0.3541, 0.0813, 0.7804], ["Al", 0.1152, 0.2359, 0.7876], ["O", 0.9407, 0.4055, 0.6794], ["Al", 0.8943, 0.2621, 0.7801], ["Er", 0.5231, 0.4732, 0.6804], ["Al", 0.7377, 0.9914, 0.7688], ["O", 0.736, 0.8382, 0.6444], ["O", 0.5311, 0.1402, 0.5755], ["Al", 0.9885, 0.4581, 0.5429], ["O", 0.075, 0.7216, 0.8792], ["O", 0.0299, 0.2808, 0.7464], ["O", 0.1161, 0.0844, 0.7899], ["O", 0.4975, 0.5625, 0.8257], ["O", 0.2776, 0.1432, 0.6532], ["O", 0.2425, 0.3195, 0.7975], ["O", 0.0026, 0.5698, 0.5775], ["Al", 0.5097, 0.1275, 0.7856], ["O", 0.7561, 0.2176, 0.9141], ["O", 0.3293, 0.4062, 0.5458], ["Er", 0.8301, 0.649, 0.5446], ["O", 0.2575, 0.5399, 0.6086], ["O", 0.0236, 0.1437, 0.9047], ["O", 0.4704, 0.2742, 0.7978], ["Al", 0.2917, 0.8612, 0.8757], ["O", 0.5588, 0.3493, 0.5165], ["O", 0.2426, 0.8847, 0.7796], ["O", 0.7603, 0.1478, 0.5316], ["O", 0.3264, 0.2399, 0.7235], ["Al", 0.1504, 0.9076, 0.7375], ["Al", 0.6199, 0.4089, 0.5584], ["Al", 0.88, 0.8801, 0.9361], ["O", 0.4958, 0.276, 0.952], ["O", 0.6519, 0.1284, 0.9885], ["Al", 0.3659, 0.6235, 0.8284], ["O", 0.918, 0.7679, 0.5869], ["O", 0.194, 0.999, 0.5499], ["O", 0.4282, 0.9241, 0.8775], ["O", 0.1309, 0.6418, 0.475], ["Al", 0.2446, 0.734, 0.7695], ["O", 0.4128, 0.4931, 0.4767], ["O", 0.4524, 0.8802, 0.968], ["O", 0.5783, 0.6141, 0.6388]]}, "definitions": "The barrier for holes is the channel's valence edge less the insulator's, and that for electrons is the insulator's conduction edge less the channel's. By our own rule, the glass's valence edge passes over one filled level for every 20 anions, which in oxides usually puts it 0.2 to 0.7 eV under the highest, and with nitrogen can put it further. Its conduction edge passes over up to as many empty levels that are spread over fewer than ten atoms.", "run_times": ["r²SCAN and HSE06 on the channel's crystal in our DFT code (8 atoms): 322 s on 16 vCPUs (Intel Xeon).", "melt, quench and vibrations of the glass with PET-MAD, 6 runs (120 atoms): 1,157 to 2,822 s each on 4 vCPUs (AMD EPYC, Intel Xeon).", "r²SCAN relaxation of the glass in our DFT code, 6 runs (120 atoms): 134 to 721 s each on 16 vCPUs (AMD EPYC, Intel Xeon).", "levels of the glass in our DFT code, once with HSE06 and twice with dielectric-dependent PBE0, 6 runs (120 atoms): 161 to 387 s each on 16 vCPUs (AMD EPYC, Intel Xeon).", "melt and quench of the insulator on the channel with PET-MAD, 10 runs (265 atoms): 806 to 1,830 s each on 16 vCPUs (AMD EPYC, Intel Xeon).", "r²SCAN relaxation of the stack in our DFT code, 10 runs (265 atoms): 168 to 644 s each on 16 vCPUs (AMD EPYC, Intel Xeon)."]}